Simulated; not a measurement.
{"formula": "Sr5Pd6P6", "space_group": "Pmma", "property": "relaxed structure and formation energy", "method": {"name": "r²SCAN", "program": "dft", "known_error": "On compounds other than oxides and halides in our tests, it missed measured formation enthalpies by 0.06 eV per atom and volumes by 1.6% on average. Its competing phases and elements may have used any of our builds. Put on one zero, their energies agreed within 0.13 meV per atom in nine of ten, but about one magnetic run in fifty ended in another state."}, "notes": ["A learned potential took the relaxation's first steps, and DFT finished it. No distortion of lower symmetry was looked for, except any that an order of spins or orbitals brings, so the crystal may be unstable against one.", "The hull is built from a list of measured and predicted phases of these elements, in the same method. Most of those were relaxed by a learned potential and then loosely by DFT, which in a few left the potential's cell as it was.", "In our tests the cohesive energies of 22 transition metals missed by 0.4 eV per atom on average, and a compound carries its elements' errors in proportion.", "The states at the Fermi level are averaged over about 0.1 eV.", "A label such as Sr1 counts that element's sites, in the structure's order.", "The formation energy is relative to fcc Sr (ferromagnetic in r²SCAN, unlike the real metal; the moments lower that metal by about 8 meV per Sr atom), fcc Pd (ferromagnetic in r²SCAN, unlike the real metal; the moments lower that metal by about 10 meV per Pd atom) and black P (measured enthalpies usually start from red P or else from white P, which lies higher).", "Our list of phases has no other structure of this formula, so none was compared."], "values": {"formation_energy_eV_per_atom": -1.072, "energy_above_hull_meV_per_atom": 0, "cohesive_energy_eV_per_atom": 4.24, "band_gap_eV": 0.0, "states_at_fermi_level_per_eV_per_atom": 0.34, "unenhanced_sommerfeld_coefficient_mJ_per_K2_per_mol_of_atoms": 0.8, "density_g_per_cm3": 5.99, "volume_Å3_per_atom": 20.58, "magnetic_order": "none", "dimensions_of_bonding": 3, "is_polar": false, "nearest_neighbours_Å": {"P–P": 2.25, "Pd–P": 2.38, "Sr–Pd": 3.17, "Sr–P": 3.21}, "neighbours": {"Sr1": "6 Pd (2 at 3.21 and 4 at 3.28 Å) and 6 P (4 at 3.21 and 2 at 3.29 Å) [SrP₆ octahedron, angles 80 to 100°]", "Sr2": "6 P at 3.21 to 3.28 Å and 8 Pd at 3.24 to 3.32 Å [SrP₆ trigonal prism]", "Sr3": "5 Pd at 3.17 to 3.22 Å and 7 P (3 at 3.21, 2 at 3.24 and 2 at 3.27 Å)", "Pd1": "4 P (2 at 2.54 and 2 at 2.57 Å), 4 Pd at 3.01 Å and 4 Sr at 3.25 Å", "Pd2 and Pd6": "3 P at 2.39 to 2.44 Å and 6 Sr at 3.17 to 3.28 Å [PdP₃ trigonal plane]", "Pd3": "4 P (2 at 2.48 and 2 at 2.49 Å) and 4 Pd at 3.01 Å", "Pd4 and Pd5": "3 P at 2.38 to 2.42 Å and 6 Sr at 3.21 to 3.28 Å [PdP₃ trigonal plane]", "P1 and P4": "3 Pd at 2.40 to 2.44 Å and 6 Sr at 3.21 to 3.23 Å", "P2 and P3": "1 P at 2.25 Å, 2 Pd at 2.38 to 2.39 Å and 6 Sr at 3.24 to 3.29 Å", "P5": "5 Pd (1 at 2.38, 2 at 2.48 and 2 at 2.54 Å), 1 P at 2.71 Å and 4 Sr at 3.22 Å", "P6": "5 Pd (1 at 2.42, 2 at 2.49 and 2 at 2.57 Å), 1 P at 2.71 Å and 4 Sr at 3.21 Å"}, "lowest_mixture_of_other_formulas": [{"formula": "Sr4Pd5P5", "space_group": "Cmcm", "share_of_atoms": 0.824, "formation_energy_eV_per_atom": -1.061, "structure_is_from": "the Materials Project"}, {"formula": "SrPdP", "space_group": "P6_3/mmc", "share_of_atoms": 0.176, "formation_energy_eV_per_atom": -1.117, "structure_is_by_analogy": true}], "energy_above_that_mixture_meV_per_atom": -1}, "structure": {"cell": {"a": 8.679, "b": 4.165, "c": 19.358}, "sites": [["Sr", "2a", 0, 0, 0], ["Sr", "4i", 0.0004, 0, 0.3712], ["Sr", "4j", 0.0071, 0.5, 0.1836], ["Pd", "2d", 0, 0.5, 0.5], ["Pd", "2e", 0.25, 0, 0.1221], ["Pd", "2e", 0.25, 0, 0.5009], ["Pd", "2f", 0.25, 0.5, 0.3087], ["Pd", "2f", 0.25, 0.5, 0.6965], ["Pd", "2f", 0.25, 0.5, 0.9325], ["P", "2e", 0.25, 0, 0.2475], ["P", "2e", 0.25, 0, 0.756], ["P", "2e", 0.25, 0, 0.8723], ["P", "2f", 0.25, 0.5, 0.0587], ["P", "2f", 0.25, 0.5, 0.4315], ["P", "2f", 0.25, 0.5, 0.5716]], "relaxed_in": "r²SCAN", "before_relaxation": {"source": "a guess, made by putting other elements into another crystal's structure, and relaxing or resizing it with learned potentials", "space_group": "Pmma", "cell": {"a": 8.638, "b": 4.174, "c": 19.424}, "sites": [["Sr", "2a", 0, 0, 0], ["Sr", "4i", 0.0004, 0, 0.3708], ["Sr", "4j", 0.0043, 0.5, 0.184], ["Pd", "2d", 0, 0.5, 0.5], ["Pd", "2e", 0.25, 0, 0.1222], ["Pd", "2e", 0.25, 0, 0.501], ["Pd", "2f", 0.25, 0.5, 0.3075], ["Pd", "2f", 0.25, 0.5, 0.6952], ["Pd", "2f", 0.25, 0.5, 0.9338], ["P", "2e", 0.25, 0, 0.2471], ["P", "2e", 0.25, 0, 0.7555], ["P", "2e", 0.25, 0, 0.8731], ["P", "2f", 0.25, 0.5, 0.059], ["P", "2f", 0.25, 0.5, 0.4306], ["P", "2f", 0.25, 0.5, 0.5706]]}}, "notes_on_the_results": {"notes": ["Through its 6 P, Sr1 shares faces with 2 Sr, edges with 6 Sr and 6 Pd, and corners with 12 Sr (Sr–P–Sr 135 to 139°) and 4 Pd. Through its 6 P, Sr2 shares faces with 2 Sr, edges with 4 Sr and 8 Pd, and corners with 8 Sr (Sr–P–Sr 136 to 140°) and 9 Pd. Through its 7 P, Sr3 shares faces with 4 Sr, edges with 6 Sr and 5 Pd, and corners with 10 Sr and 7 Pd. Through its 3 to 4 P, each Pd shares edges with 4 to 6 Sr and 0 to 6 Pd, and corners with 4 to 8 Sr and 4 to 8 Pd (Pd–P–Pd 119 to 123°).", "The relaxed crystal is itself among the listed phases, one built by analogy with a form of Ca₅Pd₆P₆.", "No lower state came from starting with parallel or opposed spins."]}, "run_times": {"relaxation_and_ground_state": ["The learned potential PET-MAD, first guess at the structure, which DFT may not use (34 atoms): 14 s on 4 vCPUs (AMD EPYC).", "r²SCAN single point, 14 runs: from 20 s (34 atoms, 48 k-points, light settings) to 1.7 min (68 atoms, 24 k-points, spin-polarised, light settings) on 16 vCPUs, summing to 10 min.", "r²SCAN relaxation, 2 runs (34 atoms, 5 steps): 50 s (72 k-points) and 77 s (140 k-points) on 16 vCPUs (Intel Xeon).", "r²SCAN single point with band energies (34 atoms, 64 k-points, bands at 100 k-points): 50 s on 16 vCPUs (AMD EPYC).", "Together these used 3.5 vCPU-hours."]}}